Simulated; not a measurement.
{"material": "amorphous SiO₂/largely crystalline HfO₂ with an oxide layer of 50% Mg and 50% U", "family": "dipole layers between amorphous silica and largely crystalline hafnia", "design": {"dopant": "U", "codopant": "Mg", "share": 50}, "added_cations_1e14_per_cm2": {"Mg": 3.63, "U": 3.63}, "method": "Learned potentials made this structure. NEP89 quenched the two films, and PET-MAD relaxed them, and then, with every mass set to 25 u, melted the middle of the stack at 5000 K, held it at 3200 K for 4.5 ps, cooled it to 1400 K in 9 ps and then to 100 K, and relaxed it. r²SCAN at 500 eV (PAW, Γ point, dipole correction) then relaxed it for up to 12 steps, towards 0.12 eV/Å. Atoms tagged 0 stayed where the potentials put them, and those tagged 2 moved as one body. The undoped stacks' and crystalline oxides' values were calculated beforehand in the DFT code, with the same PAW files. A threshold shift is the vacuum step of a blank, which is the same stack with a layer of HfO₂, less this stack's.", "check_against_measurements": "This method missed its check: for six elements, differences between mean shifts were 0.32 V off, where 0.25 was allowed and predicting no change gives 0.44. That supports a large change's direction, and not its size. The other quantities are unchecked. No measured shift was compared for U.", "limits": "There is no silicon channel, gate metal or fixed charge, and the layer was put at the interface by hand. The potentials have no explicit long-range electrostatics. PET-MAD's energies favour large dipoles more than r²SCAN's do, so it probably exaggerates differences between layers. The slab's free faces can set its gap. The melt's height is fixed by an assumed volume for each oxide, which the added thickness mostly repeats.", "note": "This is one small glass. Its step scatters from glass to glass by 0.6 to 1.2 V, depending on the layer, so only the mean of many is a prediction. A state's shares are as the DFT code divides it among the atoms, and another division would give other shares.", "zero_of_the_shifts": "The blank only adds HfO₂ to HfO₂, which should shift nothing, yet its vacuum step lies 0.26 ± 0.05 V from that of the stack with no layer, for an unknown cause. So the zero of these shifts is unsure by about that much, and those from the blank were mostly more negative than the measured ones.", "threshold_shift_of_all_cells_V": {"mean": -0.366, "standard_error": 0.068, "cells": 126, "mean_from_the_stack_with_no_layer": -0.092}, "r2SCAN": {"vacuum_step_hafnia_less_silica_eV": -1.903, "slab_gap_eV": 1.119, "highest_filled_state_shares": {"O": 0.93, "Si": 0.05, "Hf": 0.0, "Mg": 0.01, "U": 0.01}, "lowest_empty_state_shares": {"O": 0.14, "Si": 0.0, "Hf": 0.01, "Mg": 0.0, "U": 0.85}, "threshold_shift_V": -0.1, "largest_force_left_eV_per_angstrom": 0.073, "dopants": {"Mg": {"effective_coordination_number": 4.62, "oxygen_bond_angstrom": 2.059, "share_of_its_oxygens_on_Si": 0.62, "share_of_its_oxygens_on_Hf": 0.31}, "U": {"effective_coordination_number": 3.66, "oxygen_bond_angstrom": 1.965, "share_of_its_oxygens_on_Si": 0.3, "share_of_its_oxygens_on_Hf": 0.6}}, "Si_O_Si_bridges": 40, "oxygens_on_one_Si": 16, "O_O_bonds": 0}, "structure_from_the_learned_potentials": {"cell_angstrom": [10.5, 10.5, 30.0], "elements": "O O Si O Si Si Si O O O O Si O O O O O O O Si O Si O Si O Si Si O O Si O Si O O O O O Si O O Si O Si Si O O Si O O O O Si Si O O O Si O Si O O O O O O O O Si O Si Si O Hf O O Hf O Hf O O Hf O Hf O O O O O Hf Hf O O Hf O O O O Hf O O Hf O O O O O O O Hf Hf O O O O Hf O Hf O Hf Hf O O Hf Hf Hf O O Hf O O Hf O Hf O O O O Hf O Hf O O O O Mg O O Mg O O U U Mg Mg O O O U O O O O O O O U O O", "tags": "011100011011011010010101011011011011110001000101111110110001100010011101221111111222212112211211212112111122122121222221122211212222211122112121111111111111111111111111", "positions_angstrom": [[1.367, 3.552, 9.252], [0.894, 5.47, 10.948], [6.773, 5.016, 9.816], [4.599, 5.534, 15.552], [2.68, 0.043, 7.456], [1.785, 3.06, 7.755], [7.221, 2.867, 6.14], [6.691, 0.369, 11.859], [8.984, 10.097, 11.07], [1.906, 1.447, 7.688], [3.4, 3.543, 14.284], [7.533, 9.365, 16.261], [5.672, 4.278, 8.844], [1.855, 9.096, 13.925], [5.323, 7.528, 13.045], [3.459, 10.0, 8.802], [1.267, 10.422, 17.219], [0.466, 3.497, 6.83], [2.461, 7.602, 8.782], [3.08, 2.0, 17.093], [6.526, 1.433, 5.739], [1.133, 7.746, 14.431], [8.234, 2.994, 7.492], [7.414, 9.9, 10.814], [9.153, 5.465, 6.762], [5.499, 7.45, 11.466], [4.891, 10.284, 15.617], [6.089, 9.77, 6.973], [8.618, 0.056, 16.403], [4.645, 3.953, 15.371], [8.081, 5.749, 9.081], [10.392, 9.355, 11.028], [10.062, 3.244, 11.228], [5.876, 3.805, 6.353], [0.33, 0.668, 14.49], [10.106, 7.81, 11.44], [4.09, 8.139, 10.886], [1.034, 3.842, 10.812], [10.291, 7.312, 8.076], [7.688, 7.738, 7.551], [4.943, 3.433, 7.664], [6.103, 3.319, 15.066], [8.811, 6.591, 7.883], [9.366, 3.856, 6.61], [3.839, 0.305, 6.309], [0.762, 3.745, 14.0], [5.399, 0.698, 6.705], [2.213, 3.287, 11.766], [9.138, 5.46, 12.278], [5.907, 6.064, 10.725], [8.117, 8.156, 17.174], [10.472, 6.337, 11.961], [8.712, 3.915, 11.875], [5.242, 8.067, 8.763], [7.496, 3.938, 10.789], [1.74, 5.139, 17.233], [3.756, 8.474, 9.334], [8.5, 3.417, 5.221], [6.584, 8.789, 8.14], [4.728, 2.59, 12.293], [0.822, 6.616, 13.294], [1.533, 9.385, 7.16], [3.312, 3.668, 7.453], [7.314, 9.8, 9.189], [3.218, 6.549, 19.065], [0.505, 9.265, 9.553], [5.182, 1.82, 7.896], [1.405, 0.094, 13.434], [4.161, 8.846, 15.45], [3.264, 2.605, 12.825], [1.046, 8.33, 8.339], [0.853, 10.263, 11.939], [8.393, 9.504, 23.245], [4.895, 0.44, 24.772], [4.91, 3.968, 21.15], [1.172, 10.487, 19.19], [1.484, 9.247, 21.019], [4.932, 5.294, 19.597], [8.364, 1.477, 20.744], [10.125, 6.535, 18.899], [10.084, 2.559, 20.553], [10.141, 5.372, 22.963], [1.389, 4.253, 23.249], [3.143, 0.116, 22.96], [3.142, 5.363, 22.954], [6.573, 3.971, 19.165], [10.143, 0.121, 22.952], [6.595, 6.447, 19.23], [1.369, 5.228, 19.442], [6.643, 6.839, 24.345], [1.391, 0.438, 24.773], [3.118, 1.538, 18.689], [9.691, 7.032, 16.93], [1.388, 2.88, 24.723], [9.207, 2.867, 16.013], [10.345, 8.089, 15.325], [4.888, 2.882, 24.727], [8.305, 5.23, 19.346], [3.141, 2.838, 22.767], [8.464, 6.674, 20.83], [6.681, 2.601, 20.64], [8.39, 5.692, 24.779], [4.851, 6.717, 21.014], [7.335, 5.795, 14.705], [1.387, 6.715, 20.81], [1.386, 3.978, 21.114], [10.142, 8.095, 22.766], [6.642, 8.093, 22.762], [6.717, 7.859, 20.695], [10.143, 6.842, 24.351], [4.892, 5.69, 24.768], [4.876, 9.251, 21.054], [10.143, 2.845, 22.765], [8.344, 3.97, 21.078], [3.143, 6.837, 24.342], [3.142, 8.089, 22.758], [10.144, 1.588, 24.347], [6.644, 0.12, 22.955], [6.643, 1.586, 24.35], [3.083, 2.638, 20.64], [10.088, 5.483, 15.573], [8.394, 0.438, 24.773], [1.392, 9.503, 23.244], [3.143, 1.586, 24.351], [10.118, 7.884, 20.644], [4.814, 1.442, 20.698], [8.392, 8.134, 24.718], [3.158, 7.933, 20.669], [4.892, 8.131, 24.716], [8.394, 2.88, 24.721], [4.892, 4.248, 23.248], [6.643, 5.368, 22.957], [8.393, 4.255, 23.25], [10.128, 1.299, 18.796], [8.399, 9.168, 21.163], [6.525, 1.292, 18.904], [1.394, 8.132, 24.717], [4.894, 9.502, 23.244], [4.026, 3.292, 16.762], [10.377, 1.002, 16.373], [1.394, 5.691, 24.774], [10.095, 9.238, 19.193], [6.637, 2.841, 22.77], [8.318, 5.365, 17.27], [6.23, 9.417, 13.233], [1.422, 7.79, 17.414], [1.613, 2.429, 16.516], [6.312, 1.937, 13.101], [8.11, 3.206, 13.21], [6.82, 8.439, 11.297], [3.229, 7.588, 17.061], [8.156, 4.286, 15.324], [8.489, 10.444, 19.475], [5.702, 7.083, 14.89], [2.619, 1.164, 13.291], [3.871, 0.728, 16.469], [1.393, 1.47, 20.668], [5.085, 0.023, 19.084], [10.151, 4.051, 19.206], [5.492, 0.424, 14.294], [6.698, 9.304, 19.248], [7.057, 8.713, 14.868], [3.15, 4.112, 19.298], [6.061, 10.048, 16.806], [2.214, 6.784, 15.221], [1.46, 4.527, 15.447], [5.008, 7.398, 17.324], [3.337, 9.273, 18.968]]}, "structure_after_r2SCAN": {"cell_angstrom": [10.5, 10.5, 30.0], "elements": "O O Si O Si Si Si O O O O Si O O O O O O O Si O Si O Si O Si Si O O Si O Si O O O O O Si O O Si O Si Si O O Si O O O O Si Si O O O Si O Si O O O O O O O O Si O Si Si O Hf O O Hf O Hf O O Hf O Hf O O O O O Hf Hf O O Hf O O O O Hf O O Hf O O O O O O O Hf Hf O O O O Hf O Hf O Hf Hf O O Hf Hf Hf O O Hf O O Hf O Hf O O O O Hf O Hf O O O O Mg O O Mg O O U U Mg Mg O O O U O O O O O O O U O O", "tags": "011100011011011010010101011011011011110001000101111110110001100010011101221111111222212112211211212112111122122121222221122211212222211122112121111111111111111111111111", "positions_angstrom": [[1.367, 3.552, 9.252], [0.886, 5.344, 11.026], [6.784, 4.992, 9.796], [4.512, 5.265, 15.572], [2.68, 0.043, 7.456], [1.785, 3.06, 7.755], [7.221, 2.867, 6.14], [6.696, 0.288, 11.894], [8.973, 10.002, 11.105], [1.906, 1.447, 7.688], [3.292, 3.322, 14.277], [7.485, 9.043, 16.298], [5.672, 4.278, 8.844], [1.849, 8.95, 14.148], [5.334, 7.38, 13.016], [3.459, 10.0, 8.802], [1.22, 10.077, 17.168], [0.466, 3.497, 6.83], [2.461, 7.602, 8.782], [3.057, 1.655, 17.057], [6.526, 1.433, 5.739], [1.06, 7.584, 14.49], [8.234, 2.994, 7.492], [7.405, 9.851, 10.814], [9.153, 5.465, 6.762], [5.476, 7.387, 11.433], [4.839, 9.932, 15.6], [6.089, 9.77, 6.973], [8.536, -0.25, 16.535], [4.575, 3.68, 15.343], [8.081, 5.749, 9.081], [10.334, 9.185, 10.999], [10.009, 3.134, 11.182], [5.876, 3.805, 6.353], [0.187, 0.435, 14.511], [9.947, 7.616, 11.188], [4.08, 8.118, 10.887], [0.992, 3.732, 10.811], [10.291, 7.312, 8.076], [7.688, 7.738, 7.551], [4.943, 3.433, 7.664], [6.023, 3.07, 14.965], [8.811, 6.591, 7.883], [9.366, 3.856, 6.61], [3.839, 0.305, 6.309], [0.643, 3.541, 13.975], [5.399, 0.698, 6.705], [2.124, 3.092, 11.768], [9.086, 5.333, 12.281], [5.897, 6.017, 10.698], [8.044, 7.811, 17.195], [10.376, 6.247, 11.905], [8.669, 3.802, 11.842], [5.242, 8.067, 8.763], [7.463, 3.876, 10.762], [1.725, 4.795, 17.216], [3.756, 8.474, 9.334], [8.5, 3.417, 5.221], [6.584, 8.789, 8.14], [4.623, 2.342, 12.305], [0.647, 6.703, 13.222], [1.533, 9.385, 7.16], [3.312, 3.668, 7.453], [7.314, 9.8, 9.189], [3.188, 6.143, 19.032], [0.505, 9.265, 9.553], [5.182, 1.82, 7.896], [1.32, -0.138, 13.512], [4.174, 8.456, 15.445], [3.154, 2.378, 12.81], [1.046, 8.33, 8.339], [0.812, 9.888, 12.052], [8.361, 9.062, 23.204], [4.863, -0.002, 24.731], [4.877, 3.537, 21.101], [1.143, 10.045, 19.129], [1.44, 8.813, 20.968], [4.902, 4.888, 19.57], [8.318, 1.048, 20.662], [10.093, 6.11, 18.902], [10.053, 2.132, 20.507], [10.109, 4.93, 22.922], [1.357, 3.811, 23.208], [3.111, -0.326, 22.919], [3.11, 4.922, 22.913], [6.547, 3.564, 19.136], [10.111, -0.32, 22.911], [6.567, 6.044, 19.204], [1.335, 4.818, 19.416], [6.611, 6.398, 24.304], [1.359, -0.004, 24.732], [3.132, 1.167, 18.648], [9.678, 6.769, 16.977], [1.357, 2.438, 24.682], [9.191, 2.603, 15.97], [10.295, 7.889, 15.438], [4.856, 2.44, 24.686], [8.277, 4.818, 19.32], [3.109, 2.396, 22.726], [8.429, 6.247, 20.806], [6.651, 2.19, 20.603], [8.358, 5.25, 24.738], [4.816, 6.301, 20.983], [7.283, 5.539, 14.73], [1.361, 6.283, 20.792], [1.348, 3.544, 21.068], [10.11, 7.653, 22.725], [6.61, 7.651, 22.721], [6.692, 7.448, 20.65], [10.111, 6.4, 24.31], [4.86, 5.249, 24.727], [4.827, 8.839, 20.98], [10.111, 2.404, 22.724], [8.316, 3.537, 21.035], [3.111, 6.395, 24.3], [3.11, 7.648, 22.717], [10.112, 1.146, 24.306], [6.612, -0.321, 22.914], [6.611, 1.144, 24.309], [3.038, 2.23, 20.601], [10.057, 5.26, 15.565], [8.362, -0.003, 24.732], [1.36, 9.062, 23.203], [3.111, 1.145, 24.31], [10.084, 7.458, 20.614], [4.771, 0.999, 20.683], [8.36, 7.692, 24.677], [3.111, 7.51, 20.631], [4.86, 7.69, 24.675], [8.362, 2.438, 24.679], [4.86, 3.807, 23.207], [6.611, 4.926, 22.916], [8.361, 3.814, 23.209], [10.094, 0.882, 18.76], [8.382, 8.743, 21.107], [6.418, 0.919, 18.851], [1.363, 7.69, 24.676], [4.862, 9.061, 23.203], [4.012, 2.939, 16.716], [10.305, 0.7, 16.422], [1.362, 5.249, 24.733], [10.069, 8.784, 19.11], [6.605, 2.4, 22.728], [8.278, 5.015, 17.238], [6.298, 9.232, 13.223], [1.409, 7.404, 17.462], [1.574, 2.109, 16.533], [6.213, 1.757, 13.142], [8.095, 3.07, 13.187], [6.796, 8.386, 11.285], [3.214, 7.167, 17.024], [8.13, 4.027, 15.29], [8.475, 10.015, 19.393], [5.651, 6.843, 14.836], [2.484, 0.974, 13.325], [3.778, 0.359, 16.411], [1.37, 1.037, 20.6], [5.025, -0.372, 19.072], [10.123, 3.625, 19.16], [5.451, 0.134, 14.318], [6.666, 8.947, 19.235], [7.066, 8.453, 14.867], [3.115, 3.71, 19.262], [5.988, 9.691, 16.817], [2.097, 6.49, 15.179], [1.378, 4.21, 15.446], [4.988, 7.042, 17.374], [3.278, 8.888, 18.922]]}, "run_times": ["melt and quench of 2 cells with the learned potential PET-MAD, 64 runs (168 atoms): 2,465 to 4,937 s each on 4 vCPUs (AMD EPYC, Intel Xeon).", "r²SCAN relaxation, 128 runs (168 atoms): 427 to 2,432 s each on 16 vCPUs (AMD EPYC, Intel Xeon).", "HSE06 single point, 4 runs (168 atoms): 837 to 1,033 s each on 16 vCPUs (AMD EPYC)."]}